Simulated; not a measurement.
{"property": "XPS core-level shifts at a defect", "host": "α-quartz SiO₂", "formula": "SiO2", "space_group": "P3_221", "defect": "C on a site of O next to S on a site of O", "symbol": "C_O–S_O(0)", "charge": 0, "series": ["Core-level shifts of C in α-quartz SiO₂", "Core-level shifts of S in α-quartz SiO₂", "Core-level shifts of the host's atoms around a guest on a site of O next to S on a site of O in α-quartz SiO₂"], "method": "Every value is calculated by DFT, and not measured, in the plane-wave PAW program VASP 6.6.1. The cell has 144 sites, on a lattice from r²SCAN in our DFT code, with one mean-value k-point, a cutoff of 410 eV and the PAW files C, O, S_GW and Si_GW. The start is the lowest state of this charge in an earlier search of many sites, shapes and spins, in r²SCAN and HSE06. Its relaxation is in the meta-GGA r²SCAN, as a closed shell. That state's bonds, charges and core levels are used to choose at most three atoms, within 5.5 Å of the defect. On that structure, r²SCAN, the screened hybrid HSE06 and the GGA PBEsol give each one's binding energy as the difference of two total energies (ΔSCF), without and with a whole core hole. Its electron leaves the cell, the valence electrons relax, and the atoms and the other core electrons are held. The hole has no spin, and there is no spin–orbit coupling. Such an energy holds a constant of the PAW file, so only its shift is given, from a reference in the same supercell. Our own code aligns each cell with the perfect one by its far atoms' core levels, and takes out the potential of a charged defect's images, as Kumagai and Oba's point charges (Phys. Rev. B 89, 195205) in the crystal's calculated static permittivity. Bader charges are from critic2, with the smooth valence density summed in the whole density's basins, so they can differ from all-electron ones. The warm-ups start from neutral atoms' density, which in a charged cell draws a harmless warning from VASP's mixer (BRMIX).", "definitions": "A positive shift is to a higher binding energy. It's that between two peaks of one sample, with one Fermi level, in the limit of few defects. A defect that moves the Fermi level also moves all the peaks together, which isn't counted. A charged defect's own potential is counted, with no screening by free carriers or by a nearby defect of the other sign. The initial-state part is from the Kohn–Sham core level in the ground state, and the screening part is the rest, which is negative where the electrons screen the hole better than at the reference. The final state is the one that an SCF with a closed shell reached, and there are no satellites, widths or intensities. Few atoms lie beside a dilute defect, so a shift doesn't show that its peak could be seen. A small v is a vacancy.", "lab_check": "This method missed its lab check, whose mark was a mean miss of 25%. On 36 shifts of a host's atom with one or two known bonds changed, r²SCAN's mean miss was 0.63 eV, or 56% of the measured shifts' mean size (59% in HSE06 and 52% in PBEsol). Of the 34 that were measured at 0.3 eV or more, it gave 33 the right sign and 1 almost no shift, but it gave the smaller shift of Si–H in silicon the wrong sign. All are lines of O, C, Si, Ge or As, so no metal's line was checked, and none was measured at a lone defect in a bulk crystal. They are of the same bond at a surface, at an interface or in a film, where its strain, screening and charge differ. Our shift was too large in 13 of the 14 where our defect was charged (mostly O–H), and too small in 15 of the 22 where it was neutral. On 6 shifts between two forms of a guest, mostly in heavily doped or implanted samples, r²SCAN's mean miss was 2.55 eV (89%), with every sign right. Most of that miss is from two shifts in SiO₂ between forms of opposite charge, which it made about 2.5 times too large.", "known_error": "In our tests in r²SCAN, a cell about twice as large moved 35 shifts at 16 charged defects by a mean 0.02 eV (1.5% of their mean size) and at most 0.08, and 12 shifts at 6 neutral ones by a mean 0.04 eV (6%) and at most 0.15, at a deep defect in silicon. A cutoff of 600 eV with harder PAW files for the light elements moved 20 shifts by a mean 0.01 eV (0.7%). Like atoms' core levels in the perfect cells differ by up to 0.04 eV, and mostly by under 0.01, so a shift of under 0.1 eV means little. Searching 61 defects again, with three times the random moves, found a lower state at 7 of their 183 stable charges (4%).", "notes": ["In our tests on a few gas molecules, the frozen core of this PAW file for S made S 2p shifts about 6% larger than all-electron ΔSCF's in PySCF.", "In our tests on a few gas molecules, the frozen core of this PAW file for Si made Si 2p shifts about 10% larger than all-electron ΔSCF's in PySCF with bonds to F or Cl, and about 20% with bonds to O."], "lines": [{"line": "C 1s", "atom": "C1", "which": "the defect's own C", "neighbours_in_r²SCAN": "1 S at 1.78 Å and 2 Si at 1.79 Å", "Bader_charge_in_r²SCAN_e": -1.8, "against": "the line of C_Si(0) in the same crystal", "note": "With the hole the far atoms feel only part of the charge that they do of a hole in the perfect crystal (75% in PBEsol). So some charge may have fallen towards that hole, or another final state may lie close by, and this shift is less sure.", "shift_eV": {"r²SCAN": -9.28, "HSE06": -9.4, "PBEsol": -8.78}, "agreement_between_methods": "The three methods agree on the sign. They span 0.62 eV, or 7% of their mean size.", "parts_in_r²SCAN_eV": {"initial_state": -8.0, "screening": -1.28}, "alignment_and_images_included_in_r²SCAN_eV": 0.13, "reference_sites_in_r²SCAN": [{"neighbours": "4 O at 1.39 to 1.40 Å", "Bader_charge_e": 2.32}]}, {"line": "S 2p", "atom": "S2", "which": "the defect's own S", "neighbours_in_r²SCAN": "1 C at 1.78 Å and 2 Si at 2.16 to 2.23 Å", "Bader_charge_in_r²SCAN_e": -0.9, "against": "the line of S_O(0) in the same crystal", "shift_eV": {"r²SCAN": 1.65, "HSE06": 1.7, "PBEsol": 1.59}, "agreement_between_methods": "The three methods agree on the sign. They span 0.11 eV, or 7% of their mean size.", "parts_in_r²SCAN_eV": {"initial_state": 1.92, "screening": -0.27}, "alignment_and_images_included_in_r²SCAN_eV": 0.01, "reference_sites_in_r²SCAN": [{"neighbours": "2 Si at 2.07 to 2.08 Å", "Bader_charge_e": -1.39}]}, {"line": "Si 2p", "atom": "Si6", "which": "the Si whose bonds the defect changes most, or one of several such, which is on or near a site of its own, 2.2 Å from the nearest part of the defect", "neighbours_in_r²SCAN": "3 O at 1.60 to 1.62 Å and 1 S at 2.23 Å", "Bader_charge_in_r²SCAN_e": 3.06, "against": "the line of Si in the perfect crystal", "note": "With the hole the far atoms feel only part of the charge that they do of a hole in the perfect crystal (71% in r²SCAN, 71% in HSE06 and 71% in PBEsol). So some charge may have fallen towards that hole, or another final state may lie close by, and this shift is less sure.", "shift_eV": {"r²SCAN": -0.41, "HSE06": -0.33, "PBEsol": -0.4}, "agreement_between_methods": "The three methods agree on the sign. They span 0.08 eV, or 21% of their mean size.", "parts_in_r²SCAN_eV": {"initial_state": 0.42, "screening": -0.83}, "alignment_and_images_included_in_r²SCAN_eV": 0.08, "reference_sites_in_r²SCAN": [{"neighbours": "4 O at 1.61 to 1.62 Å", "Bader_charge_e": 3.23}]}], "structure_in_r²SCAN": {"shape": "One C lies between the sites, with 1 S at 1.78 Å and 2 Si at 1.79 Å. One S lies 0.84 Å from a 2-fold site of O, with 1 C at 1.78 Å and 2 Si at 2.16 to 2.23 Å. A 2-fold site of O is empty, 1.04 Å from the C and 2.77 Å from the S. Those two atoms are 1.78 Å apart.", "largest_force_eV_per_Å": 0.02, "triplet_above_the_closed_shell_at_this_structure_and_k_point_eV": 2.45, "nearest_and_most_shifted_atoms": {"columns": "atom, x, y and z (Å from the defect's middle), Bader charge (e), and initial-state shift (eV; C 1s, O 1s, S 2p and Si 2p) from its own site in the perfect crystal, or for one of the defect's own atoms from its reference", "rows": ["C1 0.193 -0.084 -0.216 -1.80 -8.00", "S2 -1.309 -0.197 0.731 -0.90 +1.92", "Si3 1.417 -1.305 0.231 +3.12 -0.67", "Si4 -0.094 0.925 -1.662 +3.12 -0.75", "Si5 -0.577 -1.561 2.235 +3.12 +0.27", "Si6 -3.251 -1.018 0.016 +3.06 +0.42", "O7 1.189 1.481 -2.518 -1.61 -0.13", "O8 2.897 -0.842 0.774 -1.62 -0.26", "O9 1.704 -2.319 -0.999 -1.62 -0.36", "O10 0.765 -2.098 1.543 -1.60 +0.06", "O11 -0.983 2.226 -1.191 -1.62 -0.23", "O12 -1.006 0.082 -2.729 -1.62 -0.39", "O13 -0.417 -0.533 3.457 -1.62 +0.31", "O14 -3.860 0.310 -0.648 -1.62 +0.23", "O15 -1.858 2.748 1.296 -1.62 -0.10", "O16 -4.127 -1.446 1.307 -1.61 +0.45", "O17 -1.575 -2.745 2.601 -1.61 +0.43", "O18 -3.172 -2.225 -1.033 -1.61 +0.36"]}, "references": {"C_Si(0)": "One C lies on a 4-fold site of Si, with 4 O at 1.39 to 1.40 Å.", "S_O(0)": "One S lies 0.62 Å from a 2-fold site of O, with 2 Si at 2.07 to 2.08 Å."}, "primitive_cell_Å": ["4.9192 0.0000 0.0000", "-2.4596 4.2602 0.0000", "0.0000 0.0000 5.4160"], "supercell_matrix": [[-2, 1, 0], [-2, -3, 0], [2, 1, 2]], "nearest_image_Å": 13}, "run_times": ["r²SCAN relaxation in VASP, with core levels and a triplet's single point, 3 runs (144 atoms): 675 to 1,384 s each on 16 vCPUs (AMD EPYC).", "r²SCAN relaxation of the perfect cell in VASP, with core levels and Bader charges (144 atoms): 271 s on 16 vCPUs (Intel Xeon).", "r²SCAN single point in VASP, and its Bader charges in critic2, 4 runs (144 atoms): 183 to 292 s each on 16 vCPUs (AMD EPYC).", "r²SCAN single points without a core hole and with each, in VASP, from a semilocal warm-up, 5 runs (144 atoms): 248 to 807 s each on 16 vCPUs (AMD EPYC, Intel Xeon).", "HSE06 single point without a core hole, in VASP, from a semilocal warm-up, 4 runs (144 atoms): 511 to 708 s each on 16 vCPUs (AMD EPYC).", "HSE06 single point with a core hole, in VASP, from a semilocal warm-up, 7 runs (144 atoms): 463 to 1,044 s each on 16 vCPUs (AMD EPYC, Intel Xeon).", "PBEsol single points without a core hole and with each, in VASP, from a semilocal warm-up, 5 runs (144 atoms): 152 to 295 s each on 16 vCPUs (AMD EPYC, Intel Xeon).", "PBEsol single point without a core hole, in VASP, from a semilocal warm-up (144 atoms): 74 s on 16 vCPUs (Intel Xeon)."]}